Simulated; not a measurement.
{"formula": "YSc4Mg", "space_group": "P4/mmm", "property": "optical response and colour of a metal", "method": {"name": "r²SCAN", "program": "dft", "known_error": "In our tests on 21 metals, its reflectance near 633 nm missed the measured one by 4 percentage points in the median, but by 19 to 28 in copper, TiN and AuAl₂, and in an earlier test by 38 in VN."}, "notes": ["The spectrum is that of independent particles, without local fields or spin–orbit coupling. The free electrons' damping isn't calculated, but taken as 0.1 eV. The transitions between bands are smeared by 0.1 eV, and their lifetimes, which would smooth peaks and dips, are left out.", "A reflectance is a flat surface's at normal incidence, and the colour is that of its mirror reflection in daylight. They and ε are means over polarisations. The film is free-standing and has that mean ε, and the sunlight is AM1.5G. The sphere is far smaller than the wavelength, and a value for a range is a mean over photon energy.", "These are the figures of the magnetic order that is given, and can change much with that order. The plasma energy and colour can be far off if the moments are false.", "The lowest plasmon is taken as the first energy at which ε₁ rises through zero with an ε₂ under 2, or under 5 if that zero is sharp. The strongest peak of energy loss can lie far higher. Over 8 eV ε₁ often grazes zero, so the plasmon can be many eV wide, and another zero could have counted. Its energy hasn't been tested against measurement.", "The remaining notes are on the crystal's structure and ground state.", "r²SCAN can give a metal moments that are too large, or that the real one lacks, and can choose the wrong order."], "caution": "The crystal's structure or ground state is in some doubt; see the notes after the results.", "structure": {"cell": {"a": 3.542, "c": 12.381}, "sites": [["Y", "1a", 0, 0, 0], ["Sc", "2g", 0, 0, 0.3459], ["Sc", "2h", 0.5, 0.5, 0.1875], ["Mg", "1d", 0.5, 0.5, 0.5]], "relaxed_in": "r²SCAN", "starting_structure": "a calculated one from the Alexandria database"}, "values": {"unscreened_plasma_energy_of_free_electrons_eV": 2.42, "least_unscreened_plasma_energy_over_polarisations_eV": 1.68, "polarisation_of_plasmon_and_onset": "across c", "lowest_plasmon_eV": 12.41, "interband_onset_eV": null, "reflectance_percent": {"450 nm": 48, "550 nm": 55, "633 nm": 56, "650 nm": 55}, "permittivity_at_633_nm": {"ε1": -3.5, "ε2": 17}, "interband_ε2": {"0.5 eV": 53, "0.75 eV": 34, "1 eV": 28, "1.25 eV": 24, "1.5 eV": 19, "2 eV": 16, "3 eV": 8.0, "5 eV": 4.7}, "plasmonic_quality_−ε1/ε2_at_633_nm": 0.2, "colour_CIELAB": {"L*": 79, "a*": 0, "b*": 6, "C*": 6}, "sunlight_absorbed_by_an_opaque_piece_percent": 44, "daylight_through_a_10_nm_film_percent": 32, "width_of_hyperbolic_range_eV": 0.0, "absorption_of_a_small_sphere_in_water_um2_per_um3": {"400 to 700 nm": 24, "700 to 1350 nm": 6.6}, "mean_interband_ε2_from_800_to_2500_nm": 30}, "ground_state": {"method": "r²SCAN", "program": "dft", "energy_above_hull_meV_per_atom": 76, "magnetic_order": "ferrimagnetic", "kind_of_order_is_decided_in_this_method": false}, "notes_on_the_results": {"notes": ["The free electrons' plasma energy is 2.42 eV (2.7 across c and 1.7 along c). The plasmon is given for light polarised across c, where the crystal conducts best. With the transitions between bands, the lowest plasmon lies at 12.41 eV, where that polarisation's ε₁ rises through zero and ε₂, with the free electrons' part, is 0.27. By axis, the lowest plasmons are: none under 8 eV across c and 5.23 eV (a zero at 0.12 eV is too damped) along c.", "Up to 8 eV, the mean ε₂ of the transitions between bands has a local peak of 5.7 at 5.6 eV. For light polarised across c, the ε₂ of the transitions between bands is already over 1 at 0.3 eV, the lowest energy that is looked at, so no onset is given. A clear window, in which it stays under 1 just above the plasmon, is looked for only where the plasmon lies under 5 eV.", "At 633 nm, depending on the polarisation, it reflects 58% across c and 51% along c, a contrast of 7 points.", "The absorption of a small sphere of it in water has no strong, clear peak between 0.5 and 5 eV, but rises to 93 μm² per μm³ by 5 eV. The sphere's plasmon needs ε₁ near −3.5 and a small ε₂.", "From 5.23 eV to 5.71 eV, ε₁ is negative for one polarisation and positive for another, and that is the widest of several such stretches. But to count as hyperbolic it has to be larger in size than ε₂ in both, and no such range is 0.05 eV wide. Within that stretch it comes nearest at 5.58 eV, where ε is −1.0 + 5.7i across c and 1.0 + 5.8i along c.", "The remaining notes are on the crystal's structure and ground state.", "The magnetic order is undecided, since the lowest states are too close to rank with confidence."]}, "run_times": {"this_property": ["r²SCAN single point with independent-particle optics (6 atoms, 576 k-points, 288-point k-mesh for the optics, 104 bands, k·p interpolation between the k-points, spin-polarised): 99 s on 4 vCPUs (AMD EPYC)."]}}